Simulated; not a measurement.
{"formula": "Sr5Al2Sb6", "space_group": "Pnma", "property": "doping limits", "method": {"name": "r²SCAN+rVV10 supercells of the charged native defects, at one k-point, corrected for their size, and set against HSE06's band edges", "program": "VASP 6.6.1, with our DFT code for the band edges and the permittivity, and pydefect 0.10.1 for the correction", "known_error": "Where two crystals' limits differed by 0.75 eV or more, the one with the lower value had reached the higher measured carrier density in 26 of 26 p-type pairs, mostly against three oxides, and 36 of 47 n-type ones, and in wide gaps the limits can be too hopeful by 0.7 eV or more."}, "notes": ["A limit is the Fermi level at which the first of these native defects costs nothing, and says nothing of whether a dopant dissolves or is shallow.", "The remaining notes are on the crystal's structure and ground state.", "Without spin–orbit coupling, a narrow gap in r²SCAN+rVV10 of a compound of Sb, Te, Hg or Tl can be too wide as well as too narrow."], "caution": "Some of these results are doubtful; see the notes after them.", "values": {"host_band_gap_eV": 1.29, "p_type_limit_above_valence_band_eV": -0.2, "n_type_limit_below_conduction_band_eV": 0.16, "growth_for_these_limits": "the best for each doping"}, "structure": {"cell": {"a": 12.142, "b": 10.366, "c": 13.404}, "sites": [["Sr", "4c", 0.1618, 0.25, 0.1862], ["Sr", "8d", 0.0804, 0.0257, 0.763], ["Sr", "8d", 0.1688, 0.0212, 0.4648], ["Al", "4c", 0.3114, 0.25, 0.799], ["Al", "4c", 0.4216, 0.25, 0.5665], ["Sb", "4c", 0.1491, 0.25, 0.9359], ["Sb", "4c", 0.3549, 0.25, 0.3779], ["Sb", "4c", 0.4542, 0.25, 0.1213], ["Sb", "4c", 0.5018, 0.25, 0.9095], ["Sb", "8d", 0.1731, 0.5557, 0.1703]], "relaxed_in": "r²SCAN+rVV10", "starting_structure": "a calculated one from the Materials Project"}, "ground_state": {"method": "r²SCAN+rVV10", "program": "our DFT code", "energy_above_hull_meV_per_atom": 0, "magnetic_order": "none"}, "notes_on_the_results": {"notes": ["The limits are from vacancies of Sr, Al and Sb; the vacancy of a whole Sb₂ group; interstitial Sr, Al and Sb; the antisites Sr on Al, Sr on Sb, Al on Sr, Al on Sb, Sb on Sr and Sb on Al. Of the sites of Sb, only three were calculated. Net charges are in brackets, with any spin. The elements' usual charges are no guide here, so each is taken with its electrons paired at growing charges of both signs, up to one that is too great for it, and beyond 4 only as far as its ions' full charges lead. One that involves only Sr keeps its usual charge, though. Unpaired electrons are tried where one of those states has a level for them. A listed state needn't be the defect's stable one anywhere in the gap, and at a high charge may include carriers that the host traps beside it. A defect that rebuilds its bonds in a way that wasn't calculated may cost less, which would make a limit too hopeful. No group was calculated as an interstitial. The supercell has 52 atoms, and its images lie 10.4 Å apart. There, at one mean-value k-point, away from Γ, VASP relaxed 254 defect structures with PBEsol, and then, with r²SCAN+rVV10, each defect's best at each charge that it held. A relaxation stops, often at its first step in the second functional, once it is predicted to gain under 4 meV more in the first or 8 meV in the second, and that gain is counted. One that runs out of steps may have up to 50 meV left. The size correction (after Kumagai and Oba) uses a static permittivity of 16 to 21 by axis.", "Aligned by the mean electrostatic potential, HSE06's valence-band top lies 0.16 eV below r²SCAN+rVV10's, and its conduction-band bottom 0.08 eV above r²SCAN+rVV10's, whose gap is 1.05 eV with the supercell's settings. These values leave out spin–orbit coupling, which narrows the ground state's gap by 0.07 eV. The chemical potentials are bounded by the crystal's competing phases, calculated in our DFT code with r²SCAN+rVV10 at 0 K. Any lower form of its own formula is ignored.", "p-type limit: −0.20 eV, counted from the valence-band top into the gap, and so inside the band. Only with the Fermi level there would interstitial Sr (2+) cost nothing. By HSE06's edges that is too near the edge to tell whether p-type doping is hindered. This is in the growth that favours p-type doping most, with chemical potentials, counted from the elements at 0 K, of −2.34 eV for Sr, −0.42 eV for Al and −0.06 eV for Sb, in equilibrium with solid Sr₂Sb₃ from the Materials Project, solid AlSb from the Materials Project and solid SrSb₂ from the Materials Project.", "In that growth, with the Fermi level at the valence-band top, the formation energies, in the order in which the donors would pin it, are 0.40 eV for interstitial Sr (2+), 1.26 eV for interstitial Sb (3+), 0.92 eV for Sb on Al (2+), 1.63 eV for interstitial Al (3+), 1.22 eV for interstitial Sb (2+, spin 1/2), 0.65 eV for Sb on Sr (+), 1.31 eV for interstitial Al (2+, spin 1/2), 2.08 eV for Sb on Al (3+, spin 1/2), 2.78 eV for Sb on Al (4+), 2.19 eV for Sr on Al (3+), 2.19 eV for the Al vacancy (3+), 3.52 eV for Al on Sb (4+), 0.89 eV for Sb on Al (+, spin 1/2), 2.73 eV for Al on Sr (3+), 0.92 eV for the Sb vacancy (+), 1.87 eV for Sr on Al (2+, spin 1/2), 4.76 eV for Sr on Sb (5+), 2.87 eV for Sr on Sb (3+), 1.92 eV for the Al vacancy (2+, spin 1/2), 3.01 eV for the Sb vacancy (3+), 4.27 eV for the Sb₂ vacancy (4+), 2.18 eV for Al on Sr (2+, spin 1/2), 2.23 eV for the Sb vacancy (2+, spin 1/2), 3.39 eV for Al on Sb (3+, spin 1/2), 1.19 eV for Al on Sr (+), 1.20 eV for interstitial Al (+), 1.25 eV for interstitial Sb (+), 2.51 eV for Al on Sb (2+), 3.83 eV for the Sb₂ vacancy (3+, spin 1/2), 1.28 eV for interstitial Sr (+, spin 1/2), 3.09 eV for Sr on Sb (2+, spin 1/2), 1.64 eV for Sr on Al (+, spin 1), 3.65 eV for the Sb₂ vacancy (2+), 2.05 eV for the Al vacancy (+), 2.38 eV for Al on Sb (+, spin 1/2), 3.81 eV for Sr on Sb (+) and 4.08 eV for the Sb₂ vacancy (+, spin 1/2). Where a defect costs more at a greater charge, by these energies it never takes that charge with the Fermi level in the gap. Interstitial Sr (2+) has 2 Al at 3.16 Å, 6 Sb at 3.21 to 3.39 Å and 2 Sr at 3.59 Å.", "n-type limit: 0.16 eV, counted from the conduction-band bottom into the gap. With the Fermi level there, the Sr vacancy (2−) costs nothing. By HSE06's edges that is too near the edge to tell whether n-type doping is hindered. This is in the growth that favours n-type doping most, with chemical potentials, counted from the elements at 0 K, of −2.19 eV for Sr, −0.28 eV for Al and −0.22 eV for Sb, in equilibrium with solid Sr₃Al₂Sb₄ (structure by analogy) and solid Sr₃AlSb₃ from the Materials Project.", "In that growth, with the Fermi level at the conduction-band bottom, the formation energies, in the order in which the acceptors would pin it, are −0.32 eV for the Sr vacancy (2−), −0.34 eV for the Al vacancy (3−), 0.11 eV for the Al vacancy (2−, spin 1/2), 0.69 eV for Sb on Sr (3−), 1.17 eV for Sb on Sr (4−, spin 1/2), 1.59 eV for Sb on Sr (5−), 0.67 eV for Sb on Al (2−), 1.34 eV for Sb on Al (4−), 0.83 eV for Sb on Sr (2−, spin 1/2), 1.28 eV for interstitial Sb (3−), 0.50 eV for Sr on Al (−), 1.70 eV for Al on Sr (3−), 1.32 eV for interstitial Sb (2−, spin 1/2), 1.38 eV for Al on Sb (2−), 0.86 eV for the Al vacancy (−), 1.00 eV for Sb on Al (−, spin 1/2), 1.01 eV for Al on Sr (−), 1.03 eV for Sb on Sr (−), 1.19 eV for interstitial Sb (−), 1.59 eV for Al on Sb (−, spin 1/2), 1.76 eV for the Sb vacancy (−), 2.22 eV for interstitial Al (−) and 4.54 eV for Sr on Sb (−). Where a defect costs more at a greater charge, by these energies it never takes that charge with the Fermi level in the gap. Around the Sr vacancy (2−), its 8 nearest Sb (at first 3.38 to 4.03 Å away) move about 0.1 Å outwards, its 2 nearest Al (at first 3.59 to 4.11 Å away) move about 0.05 Å inwards, and its nearest Sr (at first 4.10 Å away) moves about 0.2 Å inwards.", "The Sb₂ vacancy (6+), the Sb₂ vacancy (5+), Sr on Sb (4+), Al on Sb (6+), Al on Sb (5+), Sb on Sr (3+) and Sb on Sr (2+) are left out, since each doesn't hold that charge here, and takes electrons from the valence band or from distant atoms. The Sb vacancy (3−), the Sb vacancy (2−), the Sb₂ vacancy (2−), the Sb₂ vacancy (−), interstitial Al (3−), interstitial Al (2−), Sr on Al (3−), Sr on Al (2−), Sr on Sb (3−), Sr on Sb (2−), Al on Sr (2−), Al on Sb (4−), Al on Sb (3−), Sb on Al (6−), Sb on Al (3−) and Sb on Al (5−) are left out, since each doesn't hold that charge here, and gives electrons to the conduction band or to distant atoms. Whether a defect holds a charge was tested only in PBEsol or r²SCAN, so a state that is left out might be held with the Fermi level between r²SCAN's band edge and HSE06's. The p-type limit lies beyond r²SCAN's own band edge, so such a state could pin the Fermi level sooner. A hole or an electron in a wide orbital that is made of a band's own states is taken to move with that band's edge from r²SCAN to HSE06. The formation energies above include that change, which is 0.32 eV for the Al vacancy (+), 0.32 eV for the Sb vacancy (3+), 0.08 eV for interstitial Sr (+, spin 1/2), 0.32 eV for Sr on Sb (5+), 0.32 eV for Al on Sr (3+), 0.16 eV for Al on Sr (2+, spin 1/2), 0.32 eV for Sb on Al (4+), 0.16 eV for Sb on Al (3+, spin 1/2), 0.16 eV for interstitial Al (−), 0.08 eV for interstitial Sb (2−, spin 1/2), 0.16 eV for Al on Sr (3−) and 0.16 eV for Sb on Al (4−).", "Another form of this crystal is 2 meV per atom lower, so this one may be unstable to a distortion that this supercell can't hold."]}, "run_times": {"this_property": ["Our DFT code, r²SCAN single point, 2 runs (52 atoms): 15 s (8 k-points) and 30 s (24 k-points) on 16 vCPUs (AMD EPYC).", "Our DFT code, r²SCAN single point with band energies, 4 runs (52 atoms): from 29 s (3×3×3 k-mesh, bands at 4 k-points) to 73 s (8 k-points, bands at 43 k-points) on 16 vCPUs (AMD EPYC), summing to 3.2 min.", "Our DFT code, HSE06 single point with band energies (52 atoms, 4 k-points, bands at 2 k-points): 38 min on 32 vCPUs (AMD EPYC).", "Our DFT code, r²SCAN DFPT Γ-point phonons, permittivity and Born charges with their ground state (52 atoms, 3×3×3 k-mesh, further k-points of its own for the field's response): 17 min on 16 vCPUs (AMD EPYC).", "pydefect, finite-size charge corrections, 317 runs: 2 to 4 s each on 4 vCPUs (AMD EPYC), summing to 14 min.", "Its runs, timed or not, include those on the perfect crystal, and any on an element, but not those behind its hull of competing phases."]}}